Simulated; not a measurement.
{"formula": "AgBiZnF6", "space_group": "P-31c", "property": "band gap", "method": {"name": "HSE06, without phonons or spin–orbit coupling, but for the values that name the coupling", "program": "dft", "known_error": "In our tests on 56 compounds of Tl, Pb or Bi, HSE06 without spin–orbit coupling missed the measured gap by 0.5 eV on average, and was usually too wide."}, "notes": ["The change that spin–orbit coupling makes to the gap is from HSE06 made self-consistent with it.", "In our tests on 16 gaps under 4 eV, HSE06 with the coupling was 0.2 eV narrower than measured on average, and it can be 1 eV narrower in an ionic crystal."], "values": {"band_gap_eV": 4.59, "gap_type": "indirect", "valence_top_at": "M", "conduction_bottom_at": "Γ", "least_direct_gap_eV": 4.62, "least_direct_gap_at": "Γ", "band_gap_with_spin_orbit_eV": 4.1, "gap_type_with_spin_orbit": "indirect, but nearly direct", "least_direct_gap_with_spin_orbit_eV": 4.12}, "structure": {"cell": {"a": 5.835, "c": 9.334}, "sites": [["Ag", "2b", 0, 0, 0], ["Bi", "2c", "1/3", "2/3", 0.25], ["Zn", "2d", "2/3", "1/3", 0.25], ["F", "12i", 0.0307, 0.3795, 0.6336]], "relaxed_in": "r²SCAN", "starting_structure": "a calculated one from the Alexandria database"}, "ground_state": {"method": "r²SCAN", "program": "dft", "energy_above_hull_meV_per_atom": 95, "band_gap_eV": 3.19, "band_gap_with_spin_orbit_eV": 2.73, "magnetic_order": "none"}, "run_times": {"this_property": ["HSE06 single point (18 atoms, 32 k-points): 17 s on 16 vCPUs (AMD EPYC).", "HSE06 single point with band energies (18 atoms, 18 k-points, bands at 1 k-point): 23 s on 16 vCPUs (AMD EPYC).", "HSE06+SOC single point with band energies (18 atoms, 18 k-points, bands at 1 k-point): 72 s on 32 vCPUs (AMD EPYC).", "Together these used 49 vCPU-minutes."]}}